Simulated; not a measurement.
{"formula": "Sc5MnCu4", "space_group": "P4/mmm", "property": "orbital make-up of the electronic states", "method": {"name": "r²SCAN, with Löwdin's projections of the states", "program": "our DFT code", "known_error": "In our tests on 61 crystals, our DFT code and VASP agreed within 0.05 eV on a centre and 1 point on a share nine times in ten, but another choice of orbitals often changes a share by 10 to 60% of itself, and typically moves a centre by 0.1 eV, or by 0.3 for an early metal's d and 0.7 for a metal's p."}, "notes": ["Our DFT code projects the states on free atoms' orbitals, made orthogonal by Löwdin's method, and our own script averages over energy, so counts and shares are approximate.", "A shell's centre is the mean energy of the middle 80% of its filled states, over all its element's atoms, and its marks are the means around their 10% and 90% points. Its count includes its share of the bonds, so a formally empty shell has one too.", "Energies are from the Fermi level, and states are counted down to −12 eV, or −17 for Sc 3d. A shell may have gaps between its marks, so its centre is a mean and needn't be a level. Weight in a distant band can pull a mark far out, and the centre too.", "Densities of states are of both spins, and are converged to about 5%, except beside narrow peaks and in dips. Those at the Fermi level are averaged over about 0.1 eV, so beside a steep edge they take in its tail.", "The rest of the states lies in shells that aren't named, such as most elements' outer s, or in no orbital, as between the atoms. Most metals' empty p shells aren't projected on, so their neighbours' counts and shares take in part of that weight.", "The d shell of Sc is wide enough to take in part of the neighbours' states, so its weight in the filled states and at the Fermi level can be too high.", "The remaining notes are on the crystal's structure and ground state.", "r²SCAN can give a metal moments that are too large, or that the real one lacks, and can choose the wrong order."], "caution": "The crystal's structure or ground state is in some doubt; see the notes after the results.", "structure": {"cell": {"a": 3.232, "c": 16.703}, "sites": [["Sc", "1a", 0, 0, 0], ["Sc", "2g", 0, 0, 0.1944], ["Sc", "2g", 0, 0, 0.3889], ["Mn", "1d", 0.5, 0.5, 0.5], ["Cu", "2h", 0.5, 0.5, 0.0957], ["Cu", "2h", 0.5, 0.5, 0.2934]], "relaxed_in": "r²SCAN", "starting_structure": "a calculated one from the Alexandria database"}, "values": {"filled_shells": {"Sc 3d": {"electrons_per_atom": 2.0, "centre_eV": -1.81, "lower_mark_eV": -4.0, "upper_mark_eV": -0.3}, "Mn 3d": {"electrons_per_atom": 5.5, "centre_eV": -3.13, "lower_mark_eV": -3.8, "upper_mark_eV": -1.1}, "Cu 3d": {"electrons_per_atom": 9.7, "centre_eV": -3.36, "lower_mark_eV": -3.8, "upper_mark_eV": -2.8}}, "states_at_the_fermi_level_per_eV_per_atom": 0.62, "mean_states_per_eV_per_atom_in_ranges_from_the_fermi_level": {"−1.5 to 0 eV": 0.65, "−0.3 to 0 eV": 0.7, "0 to 0.3 eV": 0.64, "0 to 1.5 eV": 0.94}, "shares_at_the_fermi_level_percent": {"Sc 3d": 55, "Mn 3d": 9, "Cu 3d": 6, "the rest": 31}, "states_at_the_fermi_level_per_eV_per_atom_of_its_element": {"Sc 3d": 0.68, "Mn 3d": 0.53, "Cu 3d": 0.09}}, "ground_state": {"method": "r²SCAN", "program": "our DFT code", "energy_above_hull_meV_per_atom": 24, "magnetic_order": "antiferromagnetic"}, "notes_on_the_results": {"notes": ["Within 1.5 eV of the Fermi level the density of states, per eV and atom and averaged over about 0.1 eV, is highest (1.97) at +0.65 eV. It stays above half of that from +0.48 to +0.88 eV. Within 1.5 eV of the Fermi level it is lowest (0.33) at the lower end of that range.", "The remaining notes are on the crystal's structure and ground state.", "In its magnetic order, a distortion strains the crystal by up to 0.7%, which is averaged out in the structure that is given."]}, "run_times": {"this_property": ["Our DFT code, r²SCAN single point with density of states (20 atoms, 396 k-points, 2,420-point k-mesh for the density of states, spin-polarised): 3.4 min on 16 vCPUs (AMD EPYC)."]}}